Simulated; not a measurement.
{"title": "The residual resistivity of Al3Hf (D022) with a long-range order of 0.75", "composition, at.%": {"Hf": 25.0, "Al": 75.0}, "the perfect crystal": "Al3Hf (D022), I4/mmm (139)", "series": ["The residual resistivity of Al3Hf (D022) as it loses its order", "The residual resistivity of aluminides with a long-range order of about 0.75"], "method": "The Kubo–Greenwood formula, summed by our own script on the levels and velocities of plane-wave PAW DFT in VASP 6.6.1, in r²SCAN, PBEsol and LDA, all on structures that PBEsol relaxed at 400 eV on 2×2×2 k-points. Each method has one self-consistent run on each cell, on 8 other inequivalent k-points, at 400 eV, with a Gaussian smearing of 0.1 eV and the PBE PAW datasets Al and Hf_pv. The runs have no spin, and no moments were tried. A periodic cell conducts perfectly by itself, so each one's conductivity, as a mean over directions, was summed with an added scattering rate η of 0.1 to 0.5 eV (a Lorentzian's half width), and fitted to 1/(ρ + aη) + cη. The result is the cells' mean ρ, and the extrapolation is our own. The atoms are at rest, so it leaves out phonons, as well as grain boundaries, surfaces, spin–orbit coupling and localisation beyond the cell.", "structures found by": "Three supercells of different shapes each had 48 Hf and 144 Al sites. In each, 9 random atoms of each element swapped places. The long-range order is 1 less the shares of each element's sites that hold the other, so that 0 is random. Each cell was shaken and relaxed on the learned potential PET-MAD, and PBEsol then relaxed its atoms and its cell. The disorder is frozen in, and wasn't annealed. We didn't calculate whether the crystal would hold so much, or would hold it in this form, so a real film may instead have other defects, clusters or a second phase.", "our tests": "We compared about 680 of our results with about 3 defects for each 100 sites, in PBEsol, with the dilute limit by another method and program, which they needn't match exactly. In hosts with ample carriers, about 530 defects with no spin gave a median of 0.99 times that limit, with four fifths between 0.78 and 1.22 times, and all between 0.3 and 2.5. Another 70 weak scatterers, whose limit is under 5 µΩ·cm, gave 0.8 to 2.3 times, and 34 that were run with spin 0.2 to 1.9. In semimetals and other hosts with few carriers, 46 gave 0.1 to 3.3 times. That leaves out the cases that we call unresolved and ten whose guests lay in another place, and no larger amount was compared. The functionals share these errors, so their spread is no bound on them.", "lab check": "This method narrowly passed its lab check on crystals. r²SCAN (or PBEsol, for three with moments) was off by a factor of 1.32 on average, where our limit for passing is 1.35, against the measured residual resistivities of 21 crystals with 2 to 26% of vacancies or solutes. It gave 0.6 to 1.3 times the measured value, but 3.5 times for one nitride whose perfect crystal is unstable. It put in the right order all ten pairs that differ only in amount, and whose measured values differ by over 20%. None had interstitials or exchanged atoms, and none was of NiAl, TiN, Ru, Mo, Rh or Ir.", "doubts": ["Spin–orbit coupling, which these values lack, raised the resistivity of a lone defect of their sort by 15% in our other runs."], "results": {"r²SCAN": {"the residual resistivity, in µΩ·cm": 130, "the same from each cell alone, µΩ·cm": [134, 120, 136], "the same from η of 0.2 to 0.6 eV, µΩ·cm": 134, "the same for the perfect crystal, which should give zero, µΩ·cm": 1.1, "states at the Fermi level, per eV and atom": 0.4, "the perfect crystal's states there": 0.27, "energy over the perfect crystal, eV per atom": 0.129}, "PBEsol": {"the residual resistivity, in µΩ·cm": 132, "the same from each cell alone, µΩ·cm": [135, 124, 137], "the same from η of 0.2 to 0.6 eV, µΩ·cm": 135, "the same for the perfect crystal, which should give zero, µΩ·cm": 1.4, "states at the Fermi level, per eV and atom": 0.43, "the perfect crystal's states there": 0.3, "energy over the perfect crystal, eV per atom": 0.118}, "LDA": {"the residual resistivity, in µΩ·cm": 134, "the same from each cell alone, µΩ·cm": [138, 126, 139], "the same from η of 0.2 to 0.6 eV, µΩ·cm": 138, "the same for the perfect crystal, which should give zero, µΩ·cm": 1.4, "states at the Fermi level, per eV and atom": 0.43, "the perfect crystal's states there": 0.31, "energy over the perfect crystal, eV per atom": 0.121}}, "the methods' range, as % of their mean": 3, "each element's rough share of the states at the Fermi level within the atoms' spheres, in r²SCAN, %": {"Hf": 76, "Al": 24}, "the relaxed cells, in PBEsol": {"density, g/cm³": 6.26, "the perfect crystal's density, g/cm³": 6.36, "swelling over the perfect crystal with as many sites, % by volume (unsure by 0.5 points or more)": 1.5, "the largest principal strain of any cell against the perfect crystal, at equal volumes, % (unsure by up to 2 points)": 2.8, "rms move of the atoms from their sites, Å": 0.1, "shortest and typical distance from an atom of the first element to the nearest of the second, Å": {"Hf–Hf": [2.89, 2.99], "Hf–Al": [2.7, 2.8], "Al–Al": [2.59, 2.78]}}, "the first cell": {"vectors, Å": [[-7.978, 7.976, -8.611], [3.983, 11.988, 8.638], [11.979, 3.979, -8.629]], "atoms, Å": [["Al", 3.99, 11.93, -13.09], ["Al", -5.99, 8.0, -6.53], ["Al", 11.93, 5.94, -6.5], ["Al", -1.99, 9.98, -8.63], ["Al", 0.01, 9.98, -10.81], ["Al", -1.97, 11.94, -10.79], ["Al", -3.86, 7.97, -8.65], ["Al", -4.01, 8.03, -4.46], ["Al", -1.9, 7.98, -6.48], ["Al", -3.95, 9.99, -6.54], ["Al", 9.96, 9.99, -8.68], ["Al", -0.03, 6.06, -2.16], ["Al", -1.99, 7.98, -2.18], ["Al", 0.01, 8.0, -4.3], ["Al", 2.0, 7.99, -6.43], ["Al", 0.03, 9.98, -6.47], ["Al", 2.0, 9.96, -8.61], ["Al", 4.03, 9.95, -10.8], ["Al", 2.04, 11.93, -10.8], ["Al", -0.01, 4.15, 0.0], ["Al", 11.97, 8.01, -4.36], ["Al", 2.01, 4.0, 2.11], ["Al", 11.95, 10.02, -6.46], ["Al", 2.07, 6.07, 0.03], ["Al", 3.99, 6.02, -2.1], ["Al", 1.98, 8.05, -2.1], ["Al", 4.01, 7.99, -4.21], ["Al", 6.0, 8.16, -6.42], ["Al", 3.96, 10.0, -6.42], ["Al", 5.98, 10.01, -8.63], ["Al", 7.98, 10.02, -10.83], ["Al", 5.93, 11.87, -10.83], ["Al", -4.02, 11.94, -4.37], ["Al", -1.97, 11.97, -6.49], ["Al", -3.94, 13.96, -6.5], ["Al", 6.05, 6.01, -4.19], ["Al", 6.02, 6.0, -0.07], ["Al", 0.06, 13.94, -10.75], ["Al", 5.99, 8.03, -2.11], ["Al", 7.94, 8.03, -4.23], ["Al", 9.91, 8.06, -6.46], ["Al", 7.97, 10.03, -6.44], ["Al", 1.96, 13.99, -8.57], ["Al", 3.95, 13.95, -10.76], ["Al", 2.02, 15.97, -10.76], ["Al", -2.0, 9.97, -0.04], ["Al", -0.02, 9.99, -2.12], ["Al", -2.01, 11.95, -2.18], ["Al", -0.03, 11.97, -4.31], ["Al", 2.0, 11.97, -6.46], ["Al", -0.02, 13.91, -6.5], ["Al", 11.97, 11.97, -4.33], ["Al", 1.98, 8.02, 2.14], ["Al", 0.04, 9.99, 2.18], ["Al", 2.02, 9.99, 0.04], ["Al", 3.97, 10.08, -2.09], ["Al", 1.96, 11.99, -2.11], ["Al", 3.98, 12.02, -4.28], ["Al", 5.96, 11.97, -6.44], ["Al", 3.99, 13.94, -6.41], ["Al", 5.85, 13.93, -12.95], ["Al", 5.97, 13.94, -8.61], ["Al", 5.93, 16.0, -10.83], ["Al", 6.0, 17.87, -8.61], ["Al", -4.01, 13.9, -2.19], ["Al", 5.98, 19.87, -10.82], ["Al", 4.07, 8.07, 0.02], ["Al", 3.96, 7.99, 4.29], ["Al", 5.98, 8.01, 2.14], ["Al", 3.99, 10.08, 2.18], ["Al", 5.99, 10.06, 0.05], ["Al", 7.99, 10.03, -2.1], ["Al", 6.0, 12.0, -2.09], ["Al", 8.02, 11.97, -4.27], ["Al", 9.98, 11.95, -6.47], ["Al", 7.98, 13.93, -6.43], ["Al", 7.91, 8.0, 0.01], ["Al", -0.07, 15.93, -4.29], ["Al", 1.97, 15.92, -6.43], ["Al", 7.91, 10.03, 2.16], ["Al", 1.93, 17.87, -8.5], ["Al", 4.01, 17.92, -10.79], ["Al", 10.01, 11.94, -2.09], ["Al", -2.03, 13.93, 0.0], ["Al", -0.06, 13.9, -2.15], ["Al", -2.08, 15.89, -2.12], ["Al", 11.99, 15.94, -4.29], ["Al", 2.0, 12.02, 2.18], ["Al", 0.01, 13.92, 2.18], ["Al", 1.99, 13.98, 0.01], ["Al", 4.0, 13.93, -2.15], ["Al", 1.99, 15.91, -2.15], ["Al", 6.01, 15.91, -6.43], ["Al", 3.96, 17.9, -6.37], ["Al", 13.78, 13.92, 0.02], ["Al", 3.88, 9.94, 6.52], ["Al", 13.98, 15.99, -2.24], ["Al", 3.96, 11.99, 4.34], ["Al", 5.97, 12.03, 2.2], ["Al", 4.01, 13.98, 2.2], ["Al", 5.99, 13.99, 0.04], ["Al", 8.03, 13.98, -2.09], ["Al", 6.07, 15.97, -2.14], ["Al", 8.1, 15.89, -4.31], ["Al", 10.0, 15.93, -6.47], ["Al", 8.05, 17.84, -6.5], ["Al", 0.01, 17.91, -2.12], ["Al", 5.87, 11.95, 6.52], ["Al", 7.91, 11.99, 4.37], ["Al", 1.96, 19.91, -6.41], ["Al", 7.94, 14.0, 2.19], ["Al", 9.99, 13.9, -4.34], ["Al", 12.02, 13.91, -2.19], ["Al", 10.02, 15.99, -2.16], ["Al", 3.95, 21.73, -6.32], ["Al", 0.04, 15.82, 0.0], ["Al", 0.02, 15.97, 4.25], ["Al", 2.09, 15.97, 2.16], ["Al", -3.9, 5.96, -6.5], ["Al", 1.98, 17.92, -0.01], ["Al", 4.0, 17.91, -2.12], ["Al", 1.97, 19.96, -2.15], ["Al", 10.0, 6.09, -8.58], ["Al", -0.11, 2.01, -2.1], ["Al", -2.07, 4.05, -2.17], ["Al", 0.0, 4.01, -4.28], ["Al", 5.98, 15.98, 2.23], ["Al", 0.04, 6.0, -6.48], ["Al", 2.02, 6.0, -8.52], ["Al", 8.06, 18.01, -2.12], ["Al", 2.07, 7.93, -10.76], ["Al", 8.07, 19.97, -4.29], ["Al", 9.89, 19.89, -6.5], ["Al", 8.0, 21.97, -6.51], ["Al", -3.96, 10.0, -10.76], ["Al", 2.01, 4.06, -2.11], ["Al", 3.98, 4.0, -4.26], ["Al", 6.12, 3.96, -6.44], ["Al", 6.01, 5.98, -8.62], ["Al", 12.0, 18.06, -2.19], ["Al", 6.04, 7.99, -10.78], ["Al", 12.1, 16.17, -0.21], ["Al", -0.01, 11.94, -12.85], ["Al", 7.9, 6.14, -6.42], ["Hf", 15.8, 15.91, 0.03], ["Hf", 9.89, 13.97, 4.32], ["Hf", -2.0, 5.98, -4.38], ["Hf", -0.01, 7.97, -8.69], ["Hf", 2.05, 9.93, -12.93], ["Hf", 1.97, 6.01, -4.21], ["Hf", 4.01, 8.0, -8.59], ["Hf", 6.07, 9.95, -13.07], ["Hf", 4.06, 4.05, -0.02], ["Hf", 7.95, 8.04, -8.61], ["Hf", 9.97, 6.03, -4.33], ["Hf", -1.97, 9.96, -4.36], ["Hf", 0.02, 11.94, -8.66], ["Hf", -0.02, 8.0, 0.04], ["Hf", 2.0, 10.01, -4.25], ["Hf", 3.98, 11.97, -8.62], ["Hf", 7.9, 13.92, -10.89], ["Hf", 2.0, 6.0, 4.19], ["Hf", 5.97, 10.04, -4.21], ["Hf", 7.98, 11.98, -8.62], ["Hf", 9.97, 9.97, -4.28], ["Hf", -2.0, 14.01, -4.34], ["Hf", -0.02, 11.97, 0.05], ["Hf", 1.89, 13.94, -4.31], ["Hf", 3.99, 15.93, -8.59], ["Hf", 4.01, 15.97, -4.24], ["Hf", 2.0, 9.97, 4.31], ["Hf", 3.97, 12.04, 0.04], ["Hf", 6.08, 13.92, -4.26], ["Hf", 7.99, 15.88, -8.63], ["Hf", -2.01, 17.94, -4.22], ["Hf", -1.86, 17.94, 0.0], ["Hf", 8.0, 12.02, 0.04], ["Hf", 10.19, 14.08, 0.04], ["Hf", 4.0, 19.77, -8.59], ["Hf", 3.98, 19.81, -4.15], ["Hf", 6.06, 19.89, -6.43], ["Hf", 1.77, 17.9, -4.26], ["Hf", 2.01, 14.03, 4.33], ["Hf", 4.01, 15.97, -0.03], ["Hf", 6.19, 17.92, -4.29], ["Hf", 7.92, 19.88, -8.65], ["Hf", 5.93, 13.97, 4.49], ["Hf", 1.98, 1.99, -0.09], ["Hf", 7.97, 16.01, 0.04], ["Hf", 4.12, 6.0, -6.34], ["Hf", 10.03, 17.96, -4.3], ["Hf", 9.76, 3.95, -6.51]]}, "run_times": ["relaxations with the learned potential PET-MAD, and not DFT, 4 runs (192 atoms): 24 to 31 s each on 4 vCPUs (Intel Xeon).", "PBEsol relaxation, in VASP, 4 runs (192 atoms): 427 to 1,893 s each on 32 vCPUs (AMD EPYC, Intel Xeon).", "r²SCAN single point with optical matrix elements, in VASP, 6 runs (192 atoms): 1,116 to 2,421 s each on 32 vCPUs (AMD EPYC, Intel Xeon).", "PBEsol single point with optical matrix elements, in VASP, 6 runs (192 atoms): 679 to 2,280 s each on 32 vCPUs (AMD EPYC, Intel Xeon).", "LDA single point with optical matrix elements, in VASP, 6 runs (192 atoms): 717 to 1,474 s each on 32 vCPUs (AMD EPYC, Intel Xeon)."]}